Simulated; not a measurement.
{"formula": "LiTlNbCl6", "space_group": "P-31c", "property": "magnetic ground state among collinear orders", "method": {"name": "r²SCAN+rVV10", "program": "dft", "known_error": "On insulators without a U in our tests, it told rightly whether a magnet has a net moment or is an antiferromagnet in 124 of 135, missed measured ordered moments by 0.4 μB on average, and gave an order to 9 of 22 that really have none. Its competing phases and elements may have used any of our builds. Put on one zero, their energies agreed within 0.13 meV per atom in nine of ten, but about one magnetic run in fifty ended in another state."}, "notes": ["The moments are spins alone, and a site's is that within a sphere whose radius is about 0.4 of its atom's shortest bond. That holds only a third to three quarters of a 4d or 5d ion's spin.", "The values with spin–orbit coupling rest on a further run, with no atom moved and the spins started along c. All the others leave it out.", "Without a U, the gap in r²SCAN+rVV10 of a compound with moments on an open d shell can be several times too narrow."], "caution": "Some of these results are doubtful; see the notes after them.", "values": {"magnetic_order": "ferromagnetic", "kind_of_order_is_decided_in_this_method": false, "net_moment_μB_per_formula_unit": 1.0, "magnetisation_T": 0.048, "site_moments_μB": {"Nb": 0.65}, "with_spin_orbit": {"sizes_of_spin_moments_μB": {"Nb": 0.64}, "net_spin_moment_μB_per_formula_unit": 1.0}, "without_it_on_the_same_k_points": {"sizes_of_spin_moments_μB": {"Nb": 0.65}, "net_spin_moment_μB_per_formula_unit": 1.0}, "list_of_orders": [{"order": "parallel spins", "energy_meV_per_magnetic_atom": 0}, {"order": "spins opposed in none of the Nb–Nb pairs at 6.51 Å and half at 7.63 Å", "energy_meV_per_magnetic_atom": 0.2}, {"order": "spins opposed in none of the Nb–Nb pairs at 6.51 Å and all at 7.63 Å", "energy_meV_per_magnetic_atom": 0.4}, {"order": "spins opposed in 2/3 of the Nb–Nb pairs at 6.51 Å and 2/3 at 7.63 Å", "energy_meV_per_magnetic_atom": 2.3}]}, "structure": {"cell": {"a": 6.508, "c": 13.27}, "sites": [["Li", "2c", "1/3", "2/3", 0.25], ["Tl", "2b", 0, 0, 0], ["Nb", "2d", "2/3", "1/3", 0.25], ["Cl", "12i", 0.0113, 0.3848, 0.6443]], "relaxed_in": "r²SCAN+rVV10", "starting_structure": "a calculated one from the Alexandria database"}, "ground_state": {"method": "r²SCAN+rVV10", "program": "dft", "energy_above_hull_meV_per_atom": 51}, "notes_on_the_results": {"notes": ["By their coarse meshes of k-points, the list's energies can be several meV off.", "The magnetic order is undecided, since the lowest states are too close to rank with confidence. One of them has opposed spins and no net moment, and the values are for another.", "This is the lowest state found from seven collinear starts. The list's distances and energies, per Nb, are from rougher runs with fewer k-points, on the structure relaxed from parallel spins. With the full k-points, and relaxed only where that promised a gain, the best other state lies 0.2 meV per Nb higher. The gap depends on the order: in r²SCAN+rVV10 and on the same k-points, another state, with opposed spins and no net moment, has a gap that is 0.10 eV wider. In the rougher runs, an opposed order at +0.4 meV per Nb has a gap in r²SCAN+rVV10 that is 0.17 eV wider than parallel spins'. The list leaves out further states, from +2.4 up."]}}